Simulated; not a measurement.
{"formula": "SrLaS2F", "space_group": "P4/nmm", "property": "orbital make-up of the electronic states", "method": {"name": "r²SCAN, with Löwdin's projections of the states", "program": "our DFT code", "known_error": "In our tests on 61 crystals, our DFT code and VASP agreed within 0.05 eV on a centre and 1 point on a share nine times in ten, but another choice of orbitals often changes a share by 10 to 60% of itself, and typically moves a centre by 0.1 eV, or by 0.3 for an early metal's d and 0.7 for a metal's p."}, "notes": ["Our DFT code projects the states on free atoms' orbitals, made orthogonal by Löwdin's method, and our own script averages over energy, so counts and shares are approximate.", "A shell's centre is the mean energy of the middle 80% of its filled states, over all its element's atoms, and its marks are the means around their 10% and 90% points. Its count includes its share of the bonds, so a formally empty shell has one too.", "What a shell has below the lowest energy that is counted, as in the 2s bands of N, O and F, is left out, so its count can be short.", "Energies are from the valence-band top, and states are counted down to −12 eV. A shell may have gaps between its marks, so its centre is a mean and needn't be a level. Weight in a distant band can pull a mark far out, and the centre too.", "The shares of the highest filled and the lowest empty state are means over any states that are degenerate with them. Those within 0.3 eV can differ, since a flatter band nearby can outweigh that state.", "The rest of the states lies in shells that aren't named, such as most elements' outer s, or in no orbital, as between the atoms. Most metals' empty p shells aren't projected on, so their neighbours' counts and shares take in part of that weight.", "The empty d shell of Sr is projected on for the shares, and not for the counts.", "The d shells of Sr and La are wide enough to take in part of the neighbours' states, so their weight in the filled states can be too high.", "The f shell of La is empty in the free atom, so its count is mixed in from other states, and its weight in the filled states depends much on the projection.", "r²SCAN puts the empty f levels of La too low, so their share of the lowest empty states can be too high."], "structure": {"origin_choice": 2, "cell": {"a": 4.125, "c": 14.277}, "sites": [["Sr", "2c", 0.25, 0.25, 0.0972], ["La", "2c", 0.25, 0.25, 0.6278], ["S", "2c", 0.25, 0.25, 0.4072], ["S", "2c", 0.25, 0.25, 0.8104], ["F", "2a", 0.75, 0.25, 0]], "relaxed_in": "r²SCAN", "starting_structure": "a calculated one from the Alexandria database"}, "values": {"filled_shells": {"La 5d": {"electrons_per_atom": 1.7, "centre_eV": -2.53, "lower_mark_eV": -8.8, "upper_mark_eV": -0.5}, "La 4f": {"electrons_per_atom": 0.2, "centre_eV": -1.27, "lower_mark_eV": -4.3, "upper_mark_eV": -0.3}, "S 3p": {"electrons_per_atom": 4.8, "centre_eV": -1.44, "lower_mark_eV": -3.0, "upper_mark_eV": -0.2}, "F 2p": {"electrons_per_atom": 5.8, "centre_eV": -3.69, "lower_mark_eV": -4.2, "upper_mark_eV": -3.1}}, "shares_within_0.3_eV_of_the_valence_band_top_percent": {"S 3p": 84, "La 5d": 7, "Sr 4d": 5, "La 4f": 2, "F 2p": 1, "the rest": 2}, "shares_within_0.3_eV_of_the_conduction_band_bottom_percent": {"La 5d": 91, "La 4f": 3, "S 3p": 2, "the rest": 4}, "shares_of_the_highest_filled_state_percent": {"S 3p": 86, "La 5d": 7, "Sr 4d": 4, "La 4f": 2, "F 2p": 1, "the rest": 1}, "shares_of_the_lowest_empty_state_percent": {"La 5d": 95, "La 4f": 1, "the rest": 3}}, "ground_state": {"method": "r²SCAN", "program": "our DFT code", "energy_above_hull_meV_per_atom": 122, "magnetic_order": "none"}, "notes_on_the_results": {"notes": ["The remaining notes are on the crystal's structure and ground state.", "At its size, the gap in r²SCAN is typically 20 to 40% too narrow, by our tests, and can be under half the real one."]}, "run_times": {"this_property": ["Our DFT code, r²SCAN single point with density of states, 2 runs (10 atoms, 147 k-points, 784-point k-mesh for the density of states): 14 s each on 16 vCPUs (AMD EPYC).", "Of these, the runs added for the analysis of the shells (methods run: r²SCAN) used 3.7 vCPU-minutes.", "Of these, the runs added for the analysis of the band edges (methods run: r²SCAN) used 3.7 vCPU-minutes.", "A calculation may also rest on runs that weren't added for it."]}}